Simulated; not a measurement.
{"property": "capture of carriers at a defect's level", "host": "α-quartz SiO₂", "formula": "SiO2", "space_group": "P3_221", "defect": "B on a site of Si next to F on a site of O", "symbol": "B_Si–F_O", "level": "(-1/-2)", "method": "Every value is calculated by DFT, and not measured, in our plane-wave PAW DFT code. Each is under its method's name: the screened hybrid HSE06; DD-r²SCAN, which is r²SCAN with a share of 1/ε∞ = 0.417 of unscreened exact exchange; the middle-range hybrid HISS; or plain r²SCAN, whose gap is too narrow. The cell has 144 sites, on r²SCAN's lattice, with one mean-value k-point and smooth cutoffs centred on 510 eV (HSE06 and HISS) and 570 eV (DD-r²SCAN and r²SCAN). Each charge's start came from a search of many sites, shapes and spins in r²SCAN and HSE06, on an earlier build. HSE06 relaxed those starts. To find two states that a downhill path joins, one charge's structure is then given the other charge and relaxed. Each method relaxed both states at those spins, and followed each along the line through the minima, with closed shells kept unpolarised. Lower electronic states were searched for at both minima's structures, and not at the other points. The points take a looser SCF tolerance than the default, which moved a test's energy by under 0.2 meV. Where the carrier leaves its orbital on the defect, the difference of the two curves is extended as a straight line. Levels have Kumagai and Oba's correction (Phys. Rev. B 89, 195205), and count from that method's own band edges. The ions beyond the cell are added, as a second vibration that a point charge displaces, to the relaxation energies, Huang–Rhys factors, light, barriers and cross-sections. Cross-sections follow Alkauskas, Yan and Van de Walle (Phys. Rev. B 90, 075202), on each method's anharmonic curves. All take HSE06's electron–phonon coupling with the bands within 26 meV of the edge, uncorrected for the cell's charge, and a point charge's Sommerfeld factor at HSE06's harmonic mean mass. That analysis is by our own code. There is no spin–orbit coupling, dispersion term, vibrational entropy or narrowing of the gap by vibrations.", "lab_check": {"result": "This kind missed most of the marks that were set before it was compared with measurements. Only its levels passed. The figures are HSE06's, mostly for Si, Ge and GaN, and no gate oxide or silicon nitride was checked.", "levels": "Passed in HSE06 and DD-r²SCAN, and missed in the other two. 55 of 57 were found, and missed by 0.13 eV on average (10% of the gap), and by up to 0.67. DD-r²SCAN's missed by 0.13, HISS's by 0.18 and r²SCAN's by 0.28. Differences within a host missed by 0.14 eV, which is 90% of their mean size, though those over 0.2 eV had the right sign in 93% of pairs. The only three in oxides (Ga₂O₃ and ZnO) were all about 0.4 eV too shallow (34 to 71% of their depth). HSE06's gaps of GaN and AlN are 8% too narrow, and the other hybrids' 5 to 16% too wide. Oxides' gaps may be further off.", "relaxation_energies": "Missed. 20 were too large by 0.17 eV on average (53% of the measured mean), as an offset and not a factor, and the other hybrids' were larger still. In GaN about 0.07 eV of that comes from how the measured ones are defined. Changes within a host were good to 28%, and those over 0.1 eV had the right sign in 96% of pairs. Ten phonon energies were 37% too low, largely as they leave out the ions beyond the cell.", "light": "Missed. All 16 energies were too low, by 0.45 eV on average (17%; DD-r²SCAN's missed by 12% and HISS's by 11%) and by up to 1.3 in ZnO, though changes over 0.2 eV within a host all had the right sign. Ten widths in GaN were within 11% on average, but their order was unreliable.", "cross_sections": "Missed badly. 30 of 44 got a value. The 16 that release under three times their relaxation energy were off by a median factor of 10, and by up to 10⁵. The other 14 were off by a median factor of about 6,000, and by up to 10¹⁰ or more, nearly all too low, as were all 7 at attractive centres.", "barriers": "Missed. The cross-sections' own had a value for only 11, which missed by 0.02 eV on average, or as much as their size. Of the 16 classical barriers on the curves, 8 were under 0.1 eV, and the rest were 0.12 to 2.3 eV. So a high barrier or a small cross-section here doesn't show that the real capture is slow."}, "known_error": "A random sample, of 69 levels of 25 defects, was repeated in HSE06 in a cell about twice as large, at one k-point. In gaps over 2 eV the levels moved by 0.3% of the gap on average, the relaxation energies by 1.5% of their mean and the barriers by 5% of theirs. In narrower gaps those were 1.3%, 7% and 27%, the last mostly in a few cases. Cross-sections typically moved under twofold, but at worst by over 10⁵ (in Ge). By the later, fuller set of those repeats, about one in nine distances between the minima, and one in seven Huang–Rhys factors, moved by 10% or more. Searching 26 crossings in all coordinates changed their barriers by about 20% of their mean, and lowered 5 by over 0.1 eV. In a small cell, VASP's HSE06 repeated 172 sums of the two relaxation energies to 0.3% of their mean in the wider gaps, and to 0.5% in the narrower. In one more it ended in another electronic state, and was 55% higher. A barrier that rests on an extended curve is rough. Searching 61 defects again, with three times the random moves, found a lower state at 7 of their 183 stable charges (4%).", "definitions": "Q is the mass-weighted distance along the straight line from the higher charge's minimum (x = 0) to the lower's (x = 1). A charge's relaxation energy is its energy at the other's structure above its own minimum. Its phonon energy is from the cell's curvature along Q about that minimum, and its Huang–Rhys factor counts the phonons in its relaxation. A barrier on the curves is the least classical energy at which the two states meet, with the carrier at its band's edge. Tunnelling or a crossing off the line can make a real activation energy far lower, and a repulsive centre's field adds to it. Marcus's is (released − λ)²/4λ, for the mean relaxation energy λ, where the two are within twofold. A capture is inverted if it releases more than the final charge's relaxation energy. Light's energies are vertical ones, between the level and that band's edge. They're given where they lie in the gap and both charges keep the carrier on the defect, and don't show that it glows. A width is at half height, for a Gaussian. It takes one vibration along the line for all those in the cell, and so is narrower than they would give wherever soft and stiff ones both take part. A cross-section is for direct capture by many phonons alone, into one final structure, and is the coefficient over √(3kT/m), with the density-of-states mass. It leaves out capture through excited or hydrogen-like states, other vibrations, Auger capture and light, so a real one can be far larger. The carrier is taken to be in its band, though many oxides trap holes by themselves. A host's atom between the sites, with an empty site beside it, has sometimes just swung aside by about 1 Å, with its bonds whole. A small v is a vacancy.", "notes_with_values_in_HSE06_unless_they_name_another_method": ["Some of these results are doubtful; see the notes after them."], "band_gap_eV": {"HSE06": 7.82, "DD-r²SCAN": 10.58, "HISS": 8.97, "r²SCAN": 6.61}, "level_above_valence_band_eV": {"HSE06": 5.59, "DD-r²SCAN": 7.56, "HISS": 6.4, "r²SCAN": 4.81}, "distance_between_the_minima_u½Å": {"HSE06": 8.89, "DD-r²SCAN": 9.75, "HISS": 9.51, "r²SCAN": 8.82}, "longest_move_of_an_atom_Å": {"HSE06": 1.01, "DD-r²SCAN": 1.11, "HISS": 1.08, "r²SCAN": 0.98}, "part_of_each_relaxation_energy_from_ions_beyond_the_cell_eV": 0.33, "states": [{"charge": -1, "net_spin_μB": 1, "structure_in_HSE06": "One F lies 0.85 Å from a 2-fold site of O, with 1 Si at 1.58 Å. One B lies on a 4-fold site of Si, with 4 O at 1.46 to 1.47 Å. Those two atoms are 3.29 Å apart.", "relaxation_energy_eV": {"HSE06": 2.82, "DD-r²SCAN": 3.27, "HISS": 3.16, "r²SCAN": 2.6}, "phonon_energy_meV": {"HSE06": 25, "DD-r²SCAN": 26, "HISS": 25, "r²SCAN": 24}, "Huang_Rhys_factor": {"HSE06": 100.0, "DD-r²SCAN": 120.0, "HISS": 120.0, "r²SCAN": 96.0}}, {"charge": -2, "net_spin_μB": 0, "structure_in_HSE06": "One F lies between the sites, with 1 Si at 1.66 Å. One B lies on a 4-fold site of Si, with 4 O at 1.45 to 1.48 Å. A 2-fold site of O is empty, 1.45 Å from the F and 3.83 Å from the B. Those two atoms are 2.79 Å apart. Of the host's other atoms, these have drawn together: Si–Si from 3.06 to 2.43 Å.", "relaxation_energy_eV": {"HSE06": 2.7, "DD-r²SCAN": 2.83, "HISS": 2.9, "r²SCAN": 2.58}, "phonon_energy_meV": {"HSE06": 32, "DD-r²SCAN": 32, "HISS": 32, "r²SCAN": 31}, "Huang_Rhys_factor": {"HSE06": 77.0, "DD-r²SCAN": 81.0, "HISS": 83.0, "r²SCAN": 74.0}}], "electron_capture": {"reaction": "B_Si–F_O(-1) + e⁻ → B_Si–F_O(-2)", "centre": "repulsive", "energy_released_eV": {"HSE06": 2.23, "DD-r²SCAN": 3.02, "HISS": 2.57, "r²SCAN": 1.8}, "barrier_on_the_curves_eV": {"HSE06": 0.09, "DD-r²SCAN": 0.02, "HISS": 0.05}, "Marcus's_barrier_eV": {"HSE06": 0.03, "DD-r²SCAN": 0.0, "HISS": 0.02, "r²SCAN": 0.06}, "emitted_light_eV": {"DD-r²SCAN": 0.19}, "absorbed_light_that_frees_the_carrier_eV": {"HSE06": 5.06, "DD-r²SCAN": 6.29, "HISS": 5.73, "r²SCAN": 4.39}, "doubts_on_the_cross_section": "With the coupling at B_Si–F_O(-1) instead, HSE06 gives 3e-20 cm². A point charge overstates the repulsion of so heavy or weakly screened a carrier.", "direct_multiphonon_cross_section_at_300_K_cm²": {"HSE06": 1.6e-18, "DD-r²SCAN": 1.3e-17, "HISS": 8.2e-18, "r²SCAN": 3.5e-21}, "its_range_among_the_hybrids_in_decades": 0.9, "in_HSE06": {"coupling_eV_per_u½Å": 0.06, "coupling_taken_at": "B_Si–F_O(-2)", "Sommerfeld_factor_at_300_K": 3.5e-05, "coefficient_at_300_K_cm³_per_s": 2.7e-11, "cross_section_cm²": {"150 K": 4.2e-20, "450 K": 1e-17}, "its_activation_energy_near_300_K_eV": 0.12}}, "hole_capture": {"reaction": "B_Si–F_O(-2) + h⁺ → B_Si–F_O(-1)", "centre": "attractive", "energy_released_eV": {"HSE06": 5.59, "DD-r²SCAN": 7.56, "HISS": 6.4, "r²SCAN": 4.81}, "barrier_rests_on_an_extended_curve_in": "HSE06, DD-r²SCAN and HISS", "barrier_on_the_curves_eV": {"HSE06": "1.6 to over 2.5, by where the extension begins", "DD-r²SCAN": "over 2.5", "HISS": "2.1 to over 2.5, by where the extension begins", "r²SCAN": "not found, as too few points count"}, "Marcus's_barrier_eV": {"HSE06": 0.72, "DD-r²SCAN": 1.67, "HISS": 0.94, "r²SCAN": 0.48}, "emitted_light_eV": {"HSE06": 2.77, "DD-r²SCAN": 4.29, "HISS": 3.24, "r²SCAN": 2.21}, "its_width_at_0_K_eV": {"HSE06": 0.6, "DD-r²SCAN": 0.65, "HISS": 0.64, "r²SCAN": 0.55}, "absorbed_light_that_frees_the_carrier_eV": {"DD-r²SCAN": 10.39}, "doubts_on_the_cross_section": "An attractive centre often captures much faster through its hydrogen-like states.", "direct_multiphonon_cross_section_at_300_K_cm²": {"DD-r²SCAN": "under 1e-24"}, "in_HSE06": {"coupling_eV_per_u½Å": 0.013, "coupling_taken_at": "B_Si–F_O(-1)", "Sommerfeld_factor_at_300_K": 130.0}}, "agreement_between_methods": {"the_level_lies": {"in the gap's upper half": "HSE06, DD-r²SCAN, HISS and r²SCAN"}, "the_electron's_capture_is": {"not inverted": "HSE06, HISS and r²SCAN", "inverted": "DD-r²SCAN"}, "the_hole's_capture_is": {"inverted": "HSE06, DD-r²SCAN, HISS and r²SCAN"}, "range_of_λ_among_the_hybrids_as_percent_of_its_mean": 10}, "atoms_in_HSE06": {"orbital_that_takes_the_carrier": "By Löwdin's projections at x = 0.44 and one k-point, which can make like atoms differ, it has 54% on Si2 (mostly p), 12% on Si1 (mostly p), 7% on O9 (mostly p) and 7% on F1 (mostly p), and 2% on the half of the atoms that is furthest from the defect.", "bonds_and_near_distances_that_change_most_Å_from_-1_to_-2": ["Si1–Si2 3.346 → 2.427", "Si1–O5 1.587 → 1.703", "Si1–O7 1.612 → 1.724", "Si1–O6 1.596 → 1.676", "Si1–F1 1.581 → 1.656", "Si3–O7 1.619 → 1.582"], "columns": "atom | place at x = 0, in Å from the defect's middle | move to x = 1, in Å | moments at x = 0 and 1, in μB | Bader charges likewise", "nearest_atoms": ["F1 | 1.04 0.76 -1.03 | -0.02 -0.32 0.96 | 0.08 0.00 | -0.89 -0.90", "B1 | -1.04 -0.76 1.03 | -0.12 -0.06 0.11 | 0.00 0.00 | 2.47 2.47", "O1 | 0.28 -0.52 1.63 | -0.26 -0.11 0.33 | 0.00 0.00 | -1.65 -1.65", "O2 | -1.54 0.52 0.51 | -0.11 -0.03 0.14 | 0.00 0.00 | -1.65 -1.64", "O3 | -0.93 -1.73 -0.07 | -0.02 0.02 0.07 | 0.00 0.00 | -1.65 -1.65", "O4 | -1.94 -1.28 2.07 | -0.21 -0.15 -0.06 | 0.00 0.00 | -1.65 -1.65", "Si1 | 2.38 1.49 -0.67 | -0.12 -0.35 -0.25 | 0.05 0.00 | 3.36 3.04", "O5 | 1.84 2.82 0.01 | -0.13 -0.16 -0.40 | 0.00 0.00 | -1.68 -1.67", "Si2 | 1.64 -1.10 -2.65 | -0.01 0.48 0.18 | 0.57 0.00 | 2.58 2.07", "O6 | 3.29 0.63 0.33 | 0.17 0.05 -0.16 | 0.01 0.00 | -1.68 -1.67", "O7 | 3.26 1.92 -1.95 | 0.08 -0.06 -0.10 | 0.02 0.00 | -1.68 -1.67", "O8 | 0.98 -2.36 -1.89 | 0.07 0.39 0.14 | 0.07 0.00 | -1.68 -1.68", "O9 | 2.92 -1.56 -3.54 | -0.03 0.36 0.19 | 0.09 0.00 | -1.68 -1.68", "Si3 | 3.86 3.29 -2.57 | 0.01 -0.03 0.00 | 0.00 0.00 | 3.35 3.34"]}, "curves_in_HSE06": {"columns": "x | Q in u½Å | the cell's energy in eV above its own minimum, of B_Si–F_O(-1) | of B_Si–F_O(-2). Brackets mark a point that the curve leaves out, as one charge's electrons are changing their state there or before it, and a dash one that wasn't obtained.", "points": ["-0.61 | -5.46 | 2.574 | 5.637", "-0.45 | -3.99 | 1.391 | 4.355", "-0.30 | -2.66 | 0.609 | 3.440", "-0.16 | -1.46 | 0.177 | 2.840", "0.00 | 0.00 | 0.000 | 2.370", "0.11 | 0.99 | 0.068 | 2.166", "0.22 | 1.98 | 0.242 | 1.992", "0.33 | 2.96 | 0.473 | 1.789", "0.44 | 3.95 | 0.721 | 1.516", "0.56 | 4.94 | 0.967 | 1.164", "0.67 | 5.93 | 1.228 | 0.768", "0.78 | 6.92 | 1.542 | 0.391", "0.89 | 7.91 | 1.956 | 0.109", "1.00 | 8.89 | 2.492 | 0.000", "1.13 | 10.05 | (3.203) | 0.177", "1.23 | 10.98 | (3.845) | 0.622", "1.34 | 11.95 | – | 1.421", "1.45 | 12.93 | – | 2.627"]}, "host_crystal": {"primitive_cell_Å": ["4.9192 0.0000 0.0000", "-2.4596 4.2602 0.0000", "0.0000 0.0000 5.4160"], "supercell_matrix": [[-2, 1, 0], [-2, -3, 0], [2, 1, 2]], "nearest_image_Å": 13, "means_over_directions_in_r²SCAN": {"optical_permittivity": 2.4, "static_permittivity": 4.5, "mean_longitudinal_optical_phonon_meV": 124}, "masses_of_one_band_and_valley_in_HSE06": {"electron": {"density_of_states": 0.49, "harmonic_mean": 0.49}, "hole": {"density_of_states": 4.2, "harmonic_mean": 3.0}}}, "notes_on_the_results": {"notes_with_values_in_HSE06_unless_they_name_another_method": ["This B_Si–F_O(-1) lies 0.52 eV above the lowest that was found at that charge, and so is metastable. The level between the two charges' lowest states is at 6.11 eV from the valence band's edge.", "In B_Si–F_O(-1) the parts have moved apart.", "In B_Si–F_O(-2), F has left its site.", "In the search for starts this pair at -2 lay above its separated parts at every Fermi level, so there it isn't bound, and would last only while they can't move.", "In HSE06 and HISS the range of the hole's barrier includes an extension from a point at which two orbitals seem to mix, which tends to be too high.", "In HSE06, DD-r²SCAN, HISS and r²SCAN an atom moves by over 0.6 Å, so one straight vibration describes the change only roughly.", "In r²SCAN the carrier moves to other atoms on the way to the valence band, and the curves follow it. Its first orbital might give a lower barrier.", "A level that involves a strongly relaxed state can depend on the cell. "]}, "run_times": ["HSE06 relaxation and search for lower electronic states in our DFT code, 4 runs (144 atoms): 20 to 53 s each on one H100.", "HSE06 in our DFT code: both charges' relaxations, the points of both curves, and the searches for lower electronic states (144 atoms): 180 s on one H100.", "HSE06 relaxation of the perfect supercell, and band edges in the primitive cell, in our DFT code (144 atoms): 15 s on one H200.", "HSE06 electron–phonon couplings with the band edges in our DFT code (144 atoms): 109 s on one H100.", "DD-r²SCAN in our DFT code: both charges' relaxations, the points of both curves, and the searches for lower electronic states (144 atoms): 258 s on one H100.", "DD-r²SCAN relaxation of the perfect supercell, and band edges in the primitive cell, in our DFT code (144 atoms): 16 s on one H200.", "HISS in our DFT code: both charges' relaxations, the points of both curves, and the searches for lower electronic states (144 atoms): 288 s on one H100.", "HISS relaxation of the perfect supercell, and band edges in the primitive cell, in our DFT code (144 atoms): 24 s on one H200.", "r²SCAN in our DFT code: both charges' relaxations, the points of both curves, and the searches for lower electronic states (144 atoms): 944 s on 32 vCPUs (AMD EPYC 9755).", "r²SCAN relaxation of the perfect supercell, and band edges in the primitive cell, in our DFT code (144 atoms): 10 s on 32 vCPUs (AMD EPYC)."]}